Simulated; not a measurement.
{"formula": "YFeW2O8", "space_group": "P-1", "property": "lattice thermal conductivity", "of": {"temperature_K": 300}, "method": {"name": "the phonons' Boltzmann equation with three-phonon, four-phonon and isotope scattering but none by spins, and wave-like tunnelling between branches, on forces from r²SCAN+U", "program": "The DFT code, phono3py 4.13 and FourPhonon 1.3, with our own scripts for the force constants", "known_error": "In our test of r²SCAN near 300 K on 44 crystals that are bonded in three dimensions, it lay typically 13% above single crystals' measured values and 50% above polycrystals', and one in ten was off by a factor of 2. None of those was a metal or a magnet, or held hydrogen."}, "notes": ["The crystal is taken as perfectly ordered, and any mixing of its elements on one kind of site, as in a solid solution, would usually lower the conductivity, and greatly if their masses differ widely.", "The conductivity is a mean over directions, for the perfect lattice as it is at 0 K, whether or not that survives to this temperature.", "The force constants were fitted to the forces in 70 randomly displaced supercells, with Born charges found by perturbation theory with PBEsol+U, on the crystal as relaxed in that, with a U of 3.5 eV on Fe and 6.2 eV on W.", "The forces are those of the antiferromagnetic state that was calculated, at 0 K. Heat that the spins carry is left out, and so is their scattering of phonons. That scattering would lower the lattice's part, above all where the spins are disordered. In our test at 300 K, MnF₂, MnO and MnTe, and NiO and Fe₂O₃ with a U, came out at 0.7 to 1.4 times their measured conductivities, but Cr₂O₃ at 3.4 times.", "The strongest bonds set the cubic forces' share, which says little of a loosely held atom.", "The carriers' medians are weighted by the heat that each mode carries, and that of the free path needn't be the product of the other two. These medians follow whichever modes still carry the heat, so more scattering can raise them.", "Branches are counted from the lowest at each wavevector.", "The phonons' mesh has 315 wavevectors, and a listed mode's share of the heat is that of all its equivalent wavevectors together. The modes nearest Γ also stand for the longer waves that the mesh misses, so their shares, and those of the lowest frequencies, depend on the mesh.", "Tunnelling between branches is in the conductivity, and is left out of the shares of the heat and of the medians.", "An element's sites are numbered in the order in which the structure lists them.", "The heat capacity and the diffusivity too are the vibrations' alone.", "Wavevectors q are in the reciprocal axes of the conventional cell.", "The values leave out spin–orbit coupling.", "The remaining notes are on the crystal's structure and ground state.", "The gap in r²SCAN+U may be too narrow, but a U on Mo or W can also open a gap in a crystal that is really a metal.", "The magnetic orders were compared without spin–orbit coupling, which is strong on W, and can change which is lowest.", "r²SCAN+U can choose the wrong magnetic order, or give one to a crystal that really has none."], "caution": "Some of these results are doubtful; see the notes after them.", "values": {"conductivity_W_per_m_K": 2.7, "conductivity_by_axis_W_per_m_K": {"a": 3.5, "b": 2.2, "c": 2.4}, "isotopically_pure_conductivity_W_per_m_K": 2.7, "conductivity_in_100_nm_grains_W_per_m_K": 2.2, "conductivity_by_axis_within_one_100_nm_grain_W_per_m_K": {"a": 2.8, "b": 1.8, "c": 1.9}, "frequency_below_which_heat_is_carried_in_100_nm_grains_cm-1": {"50%": 63, "90%": 304}, "percent_of_heat_by_the_lowest_three_branches_in_100_nm_grains": 53, "lattice_thermal_diffusivity_mm2_per_s": 1.0, "isochoric_heat_capacity_MJ_per_m3_K": 2.61, "heat_carriers": {"median_free_path_nm": 15, "median_speed_km_per_s": 2.3, "median_lifetime_ps": 6.5, "percent_of_heat_capacity_that_carries_half_the_heat": 0.92}, "frequency_below_which_heat_is_carried_cm-1": {"50%": 53, "90%": 260}, "percent_of_heat_by_frequency_cm-1": {"0 to 50": 46, "50 to 100": 31, "100 to 150": 5, "150 to 200": 4, "200 to 250": 3, "250 to 300": 3, "300 to 350": 2, "350 to 400": 1, "400 to 450": 1, "over 450": 4}, "percent_of_heat_by_branch": {"1": 21, "2": 24, "3": 17, "4": 8, "5": 5, "6": 2, "7 to 72": 24}, "modes_that_carry_the_most_heat": [{"branch": 3, "at": "q = (1/9, 0, 0)", "equivalent_wavevectors": 2, "frequency_cm-1": 43, "speed_km_per_s": 5.6, "lifetime_ps": 22, "percent_of_heat": 5.2}, {"branch": 3, "at": "q = (0, 0, 1/5)", "equivalent_wavevectors": 2, "frequency_cm-1": 38, "speed_km_per_s": 5.3, "lifetime_ps": 19, "percent_of_heat": 3.5}, {"branch": 2, "at": "q = (0, 1/7, 0)", "equivalent_wavevectors": 2, "frequency_cm-1": 23, "speed_km_per_s": 3.0, "lifetime_ps": 26, "percent_of_heat": 2.0}, {"branch": 1, "at": "q = (1/9, 0, 0)", "equivalent_wavevectors": 2, "frequency_cm-1": 20, "speed_km_per_s": 2.8, "lifetime_ps": 34, "percent_of_heat": 1.9}, {"branch": 2, "at": "q = (1/9, 0, 0)", "equivalent_wavevectors": 2, "frequency_cm-1": 22, "speed_km_per_s": 3.0, "lifetime_ps": 24, "percent_of_heat": 1.6}, {"branch": 1, "at": "q = (1/9, 0, 1/5)", "equivalent_wavevectors": 2, "frequency_cm-1": 26, "speed_km_per_s": 2.7, "lifetime_ps": 29, "percent_of_heat": 1.4}, {"branch": 1, "at": "q = (0, 1/7, −1/5)", "equivalent_wavevectors": 2, "frequency_cm-1": 27, "speed_km_per_s": 2.6, "lifetime_ps": 32, "percent_of_heat": 1.4}, {"branch": 3, "at": "q = (0, 1/7, 0)", "equivalent_wavevectors": 2, "frequency_cm-1": 38, "speed_km_per_s": 4.2, "lifetime_ps": 8.9, "percent_of_heat": 1.4}], "heat_capacity_weighted_anharmonic_linewidth_percent_of_frequency": 2.4, "cubic_forces_at_classical_thermal_displacements_percent_of_harmonic": 15, "four_phonon_percent_of_heat_carrying_phonons_scattering": 7, "tunnelling_percent_of_conductivity": 16}, "structure": {"cell": {"a": 5.047, "b": 5.713, "c": 10.049, "alpha": 90.96, "beta": 84.73, "gamma": 88.66}, "sites": [["Y", "2i", 0.229, 0.2067, 0.2613], ["Fe", "2i", 0.2507, 0.2018, 0.7348], ["W", "2i", 0.2456, 0.6812, 0.4898], ["W", "2i", 0.2497, 0.6807, 0.0063], ["O", "2i", 0.0237, 0.4429, 0.6217], ["O", "2i", 0.0447, 0.3905, 0.0951], ["O", "2i", 0.0811, 0.8706, 0.1331], ["O", "2i", 0.1275, 0.9134, 0.6157], ["O", "2i", 0.3998, 0.8778, 0.8884], ["O", "2i", 0.3913, 0.8725, 0.3526], ["O", "2i", 0.4548, 0.3865, 0.4036], ["O", "2i", 0.4667, 0.4089, 0.891]], "relaxed_in": "r²SCAN+U (U = 2.5 eV on Fe and 3 eV on W)", "starting_structure": "a calculated one from the Materials Project"}, "ground_state": {"method": "r²SCAN+U", "program": "dft", "energy_above_hull_meV_per_atom": 32, "magnetic_order": "antiferromagnetic"}, "notes_on_the_results": {"notes": ["Those differ slightly, which adds to the error of any difference between the runs, and can by itself fail a check.", "The conductivity would be 7% higher without four-phonon scattering, and unchanged in the relaxation-time approximation.", "Our own correction for the longest sound waves, which phono3py's mesh samples poorly, gives 12% of the conductivity.", "The grains' walls are taken to scatter every phonon. The conductivity in grains includes 0.44 W/(m K) of tunnelling, which was calculated again with the walls' scattering added to the modes' widths. The values by axis within one grain include tunnelling.", "Tunnelling isn't calculated again for the mean values without four-phonon scattering and with one isotope of each element, but is held at 0.44 W/(m K).", "By the fitted force constants, the lowest optical mode at Γ is 47 cm⁻¹, with 60% of its kinetic energy on W (42% on W2 and 18% on W1) and 26% on O (11% on O8); and the lowest mode of the waves that double the cell, at q = (0, 0, 1/2), is 32 cm⁻¹, moving the atoms mostly along b, with 50% of its kinetic energy on W (47% on W1), 20% on Y, 17% on O and 13% on Fe. Under 40 cm⁻¹ the fit can be off by tens of cm⁻¹, and can hide a weak instability. A mode can be low because its atoms are heavy, so these shares needn't show which atom is held most loosely.", "A separate calculation of its harmonic spectrum, by frozen waves, found no imaginary mode at its own wavevectors.", "The remaining notes are on the crystal's structure and ground state.", "A U works against bonds between atoms of Mo or W, and favours moments in their place. In this crystal, atoms of Mo or W have moments, and their polyhedra share edges or faces. Not all such neighbours really bond. But if these do, their moments, their couplings and the gap may be false, and a form with shorter bonds may be more stable. An oxide may also seem much more stable than it is: of 36 with such moments, the U lowered the energy above the hull in 28, and by over 100 meV per atom in 11."]}, "run_times": {"this_property": ["Drawing of randomly displaced supercells: 7 s on 4 vCPUs (AMD EPYC).", "r²SCAN+U single point, 61 runs (spin-polarised): from 1.8 min (144 atoms, 6 k-points) to 1.8 h (240 atoms, 6 k-points) on 16 vCPUs, summing to 9.2 h.", "r²SCAN+U single point (240 atoms, 4 k-points, spin-polarised): 10 min on 32 vCPUs (Intel Xeon).", "r²SCAN+U single point, 7 runs (240 atoms, spin-polarised): from 30 min (4 k-points) to 4.6 h (9 k-points) on 32 vCPUs, summing to 12 h.", "r²SCAN+U single point, 5 runs (spin-polarised): from 17 min (144 atoms, 3 k-points) to 4.4 h (192 atoms, 6 k-points) on 16 vCPUs, summing to 9.5 h.", "PBEsol+U single point, 3 runs (48 atoms, spin-polarised): from 14 s (16 k-points) to 75 s (80 k-points) on 16 vCPUs, summing to 1.8 min.", "PBEsol+U search for the lowest filling of the orbitals (48 atoms, 8 k-points, spin-polarised, light settings): 4.3 min on 16 vCPUs (Intel Xeon).", "PBEsol+U relaxation (48 atoms, 16 k-points, spin-polarised, 13 steps): 54 s on 16 vCPUs (AMD EPYC).", "PBEsol+U single point with band energies, 2 runs (48 atoms, 80 k-points, spin-polarised): 58 s (bands at 82 k-points) and 66 s (bands at 45 k-points) on 16 vCPUs.", "PBEsol+U DFPT permittivity and Born charges with their ground state (48 atoms, 48 k-points, 64-point k-mesh for the field's response in a reduced basis, spin-polarised): 19 min on 32 vCPUs (AMD EPYC).", "phono3py and FourPhonon, phonon Boltzmann transport with three-phonon scattering and randomly sampled four-phonon processes, after a fit of force constants to given forces (24 atoms, 315 three-phonon q-points): 24 min on 16 vCPUs (AMD EPYC).", "Together these used 713 vCPU-hours."]}}